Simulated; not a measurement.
{"formula": "CuSnF6", "space_group": "P-1", "property": "shifts of the vibrations at Γ with pressure", "method": {"name": "harmonic modes at Γ, from force constants by displacements in r²SCAN, in cells with 2% less and more volume, with the shape and atoms relaxed, in the same magnetic order", "program": "The DFT code, with our own scripts for the modes and their slopes", "known_error": "We haven't tested a magnet's slopes against measurement, but in 14 insulators without moments, half of 62 measured slopes, all under 10 cm⁻¹ per GPa, were met within 0.4."}, "notes": ["A Grüneisen parameter is −d ln ν/d ln V, and a slope is that times the frequency over the bulk modulus, both at zero pressure and 0 K.", "In our tests, two codes' Grüneisen parameters differed by up to 0.15 for lines above 170 cm⁻¹, and mostly by up to 0.4 for those from 90 to 150, and none under 90 was compared. For a line near 90 cm⁻¹ that pressure softens fast, they were −5.9 and −4.4.", "Polar modes are taken at their transverse frequencies.", "The cell's angles change too, so the axes' changes needn't add up to the volume's.", "The values leave out spin–orbit coupling.", "The remaining notes are on the crystal's structure and ground state.", "r²SCAN can choose the wrong magnetic order, or give one to a crystal that really has none."], "caution": "The crystal's structure or ground state is in some doubt; see the notes after the results.", "values": {"highest_mode_slope_cm-1_per_GPa": 0.1, "highest_mode_gruneisen_parameter": 0.0, "least_gruneisen_parameter_of_modes_from_50_cm-1": -0.3, "modes": [{"frequency_cm-1": 110, "symmetry": "Ag", "allowed_in": "Raman", "gruneisen_parameter": 2.7, "slope_cm-1_per_GPa": 12.7, "kinetic_energy_and_motion": "F 100%"}, {"frequency_cm-1": 129, "symmetry": "Ag", "allowed_in": "Raman", "gruneisen_parameter": 2.6, "slope_cm-1_per_GPa": 14.3, "kinetic_energy_and_motion": "F 100%"}, {"frequency_cm-1": 137, "symmetry": "Au", "allowed_in": "infrared", "gruneisen_parameter": -0.3, "slope_cm-1_per_GPa": -2.0, "kinetic_energy_and_motion": "F 88%"}, {"frequency_cm-1": 164, "symmetry": "Au", "allowed_in": "infrared", "gruneisen_parameter": 0.2, "slope_cm-1_per_GPa": 1.7, "kinetic_energy_and_motion": "F 61%, Cu 28%"}, {"frequency_cm-1": 166, "symmetry": "Au", "allowed_in": "infrared", "gruneisen_parameter": 0.4, "slope_cm-1_per_GPa": 2.8, "kinetic_energy_and_motion": "F 49%, Cu 37%"}, {"frequency_cm-1": 182, "symmetry": "Au", "allowed_in": "infrared", "gruneisen_parameter": 0.21, "slope_cm-1_per_GPa": 1.6, "kinetic_energy_and_motion": "F 56%, Cu 32%"}, {"frequency_cm-1": 203, "symmetry": "Au", "allowed_in": "infrared", "gruneisen_parameter": 0.34, "slope_cm-1_per_GPa": 3.0, "kinetic_energy_and_motion": "F 58%, Sn 24%, Cu 18%"}, {"frequency_cm-1": 204, "symmetry": "Au", "allowed_in": "infrared", "gruneisen_parameter": 0.09, "slope_cm-1_per_GPa": 0.8, "kinetic_energy_and_motion": "F 69%, Cu 16%, Sn 15%"}, {"frequency_cm-1": 205, "symmetry": "Ag", "allowed_in": "Raman", "gruneisen_parameter": 2.04, "slope_cm-1_per_GPa": 18.0, "kinetic_energy_and_motion": "F 100%"}, {"frequency_cm-1": 236, "symmetry": "Au", "allowed_in": "infrared", "gruneisen_parameter": 0.67, "slope_cm-1_per_GPa": 6.9, "kinetic_energy_and_motion": "F 64%, Sn 28%"}, {"frequency_cm-1": 258, "symmetry": "Ag", "allowed_in": "Raman", "gruneisen_parameter": 0.8, "slope_cm-1_per_GPa": 8.9, "kinetic_energy_and_motion": "F 100%"}, {"frequency_cm-1": 266, "symmetry": "Ag", "allowed_in": "Raman", "gruneisen_parameter": 0.39, "slope_cm-1_per_GPa": 4.4, "kinetic_energy_and_motion": "F 100%"}, {"frequency_cm-1": 273, "symmetry": "Ag", "allowed_in": "Raman", "gruneisen_parameter": 0.55, "slope_cm-1_per_GPa": 6.5, "kinetic_energy_and_motion": "F 100%"}, {"frequency_cm-1": 347, "symmetry": "Au", "allowed_in": "infrared", "gruneisen_parameter": 0.71, "slope_cm-1_per_GPa": 10.7, "kinetic_energy_and_motion": "Cu 40%, F 39%, Sn 20%"}, {"frequency_cm-1": 354, "symmetry": "Au", "allowed_in": "infrared", "gruneisen_parameter": 0.75, "slope_cm-1_per_GPa": 11.5, "kinetic_energy_and_motion": "F 45%, Cu 36%, Sn 18%"}, {"frequency_cm-1": 379, "symmetry": "Ag", "allowed_in": "Raman", "gruneisen_parameter": 0.28, "slope_cm-1_per_GPa": 4.5, "kinetic_energy_and_motion": "F 100%; stretches Sn–F"}, {"frequency_cm-1": 480, "symmetry": "Ag", "allowed_in": "Raman", "gruneisen_parameter": 0.16, "slope_cm-1_per_GPa": 3.4, "kinetic_energy_and_motion": "F 100%; stretches Sn–F"}, {"frequency_cm-1": 541, "symmetry": "Au", "allowed_in": "infrared", "gruneisen_parameter": 0.09, "slope_cm-1_per_GPa": 2.1, "kinetic_energy_and_motion": "F 87%; stretches Sn–F and Cu–F"}, {"frequency_cm-1": 547, "symmetry": "Au", "allowed_in": "infrared", "gruneisen_parameter": 0.13, "slope_cm-1_per_GPa": 3.1, "kinetic_energy_and_motion": "F 88%; stretches Sn–F and Cu–F"}, {"frequency_cm-1": 594, "symmetry": "Au", "allowed_in": "infrared", "gruneisen_parameter": 0.11, "slope_cm-1_per_GPa": 2.7, "kinetic_energy_and_motion": "F 80%, Sn 20%; stretches Sn–F"}, {"frequency_cm-1": 612, "symmetry": "Ag", "allowed_in": "Raman", "gruneisen_parameter": 0.0, "slope_cm-1_per_GPa": 0.1, "kinetic_energy_and_motion": "F 100%; stretches Sn–F and Cu–F"}], "bulk_modulus_GPa": 23, "percent_change_of_axes_for_1_percent_of_volume": {"a": 0.45, "b": 0.61, "c": 0.1}}, "structure": {"cell": {"a": 5.023, "b": 5.081, "c": 5.404, "alpha": 63.18, "beta": 89.68, "gamma": 62.08}, "sites": [["Cu", "1a", 0, 0, 0], ["Sn", "1f", 0.5, 0, 0.5], ["F", "2i", 0.1212, 0.1247, 0.2484], ["F", "2i", 0.2435, 0.1371, 0.7519], ["F", "2i", 0.4056, 0.4703, 0.2645]], "relaxed_in": "r²SCAN", "starting_structure": "a measured one from the Crystallography Open Database"}, "ground_state": {"method": "r²SCAN", "program": "dft", "energy_above_hull_meV_per_atom": 0, "magnetic_order": "antiferromagnetic", "kind_of_order_is_decided_in_this_method": false}, "notes_on_the_results": {"notes": ["A separate calculation of its harmonic spectrum, by frozen waves, found no imaginary mode at its own wavevectors.", "The remaining notes are on the crystal's structure and ground state.", "The magnetic order is undecided, since the lowest states are too close to rank with confidence.", "The gap depends on the order: in r²SCAN and on the same k-points, another state, with a net moment of 1.0 μB per formula unit, has a gap that is 0.14 eV narrower.", "Without a U, the gap in r²SCAN of a compound with moments on an open d shell can be several times too narrow."]}, "run_times": {"this_property": ["r²SCAN relaxation in a fixed cell, 9 runs (16 atoms, 210 k-points, spin-polarised): from 20 s (2 steps) to 44 s (5 steps) on 16 vCPUs (AMD EPYC), summing to 5.3 min.", "r²SCAN finite-difference Γ-point phonons with their ground state, 3 runs (16 atoms, 108 k-points, spin-polarised): 36 to 43 min each on 16 vCPUs (AMD EPYC), summing to 2.0 h.", "Together these used 33 vCPU-hours."]}}